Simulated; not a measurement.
{"material": "amorphous Si₆₀B₂₆Al₁₄ oxide", "nominal_atomic_percent": {"Al": 5.0, "B": 9.29, "O": 64.29, "Si": 21.43}, "how_its_cells_were_made": "The learned potential PET-MAD-S 1.6 cooled 6 melts of about 98 atoms (starting temperature 4100 to 4500 K) at 110 to 120 K/ps, with its pressure corrected to DFT's, to 45% of their starting temperature, and then to 300 K in a few ps. VASP, in r²SCAN+rVV10 without spin, then relaxed each glass's atoms and volume at 0 K. Springs kept the hot anions from pairing. So fast a quench leaves more disorder than a real glass has, and the composition may really crystallise or unmix.", "cell": "Number 3 of 6. One cell's values scatter about the glass's.", "atoms_in_the_cell": {"Al": 5, "B": 9, "O": 63, "Si": 21}, "structure": {"method": "A learned potential's quench, last relaxed in r²SCAN+rVV10 by our DFT code.", "cubic_cell_side_angstrom": 11.247, "positions_angstrom": {"Al": [[10.29, 8.78, 4.36], [10.96, 6.1, 10.78], [10.54, 10.87, 6.72], [5.88, 8.11, 7.64], [5.65, 4.76, 7.16]], "B": [[8.21, 4.54, 6.28], [5.35, 7.87, 4.87], [7.21, 9.19, 0.33], [2.19, 8.21, 6.83], [7.02, 0.7, 3.53], [3.65, 7.96, 2.83], [1.37, 9.65, 4.96], [10.26, 6.51, 3.39], [8.62, 8.75, 6.92]], "O": [[5.97, 3.59, 0.61], [10.2, 2.13, 11.11], [3.65, 4.83, 0.87], [6.97, 2.93, 9.38], [6.03, 1.05, 2.65], [6.58, 7.31, 4.5], [3.96, 2.29, 1.57], [3.58, 0.4, 3.33], [9.4, 9.71, 7.39], [0.36, 4.83, 0.45], [8.92, 6.95, 3.42], [5.09, 6.32, 7.9], [5.33, 9.2, 8.84], [7.62, 10.74, 3.37], [2.16, 11.06, 1.19], [3.89, 3.01, 10.25], [1.75, 4.56, 2.67], [1.61, 8.76, 7.95], [10.95, 2.89, 2.2], [10.47, 5.35, 2.74], [6.62, 4.06, 3.16], [7.4, 1.56, 4.52], [0.69, 0.26, 7.51], [7.29, 5.57, 9.93], [1.54, 0.63, 10.01], [11.16, 7.3, 4.01], [7.2, 1.52, 7.08], [2.55, 2.17, 8.14], [9.33, 0.74, 1.87], [7.61, 8.06, 7.48], [9.98, 9.7, 2.98], [7.42, 5.64, 1.28], [8.87, 1.3, 9.04], [9.36, 3.96, 9.34], [8.46, 5.71, 5.66], [8.42, 3.18, 1.45], [8.3, 9.61, 1.04], [4.2, 5.08, 3.44], [9.4, 6.62, 11.07], [2.25, 8.89, 5.65], [7.08, 7.88, 11.17], [0.58, 7.1, 9.75], [8.67, 3.35, 5.91], [2.91, 4.83, 8.55], [4.87, 3.4, 7.81], [5.18, 8.4, 6.09], [5.76, 4.71, 5.49], [4.37, 7.78, 3.95], [1.59, 10.12, 3.71], [2.74, 6.95, 6.91], [4.61, 2.65, 4.16], [6.23, 0.42, 9.25], [3.94, 10.89, 10.38], [9.57, 0.85, 5.96], [3.59, 9.2, 2.25], [8.9, 8.32, 5.52], [1.8, 9.31, 10.54], [0.05, 9.78, 5.44], [7.46, 4.68, 7.53], [3.16, 7.3, 9.47], [6.23, 10.06, 11.24], [0.07, 2.42, 8.78], [2.92, 6.96, 2.24]], "Si": [[8.27, 1.74, 5.87], [1.75, 8.14, 9.46], [0.29, 4.39, 2.0], [7.27, 1.47, 8.69], [2.72, 10.5, 2.6], [7.83, 6.47, 11.21], [9.71, 2.21, 1.39], [8.09, 7.01, 4.8], [4.37, 3.43, 0.48], [7.79, 4.28, 9.14], [3.11, 5.36, 2.31], [1.24, 1.31, 8.57], [5.41, 10.4, 9.89], [8.82, 10.5, 2.28], [7.11, 4.1, 1.63], [3.44, 6.31, 8.24], [5.3, 4.12, 4.09], [4.54, 1.61, 2.92], [3.54, 3.31, 8.7], [9.94, 2.41, 9.57], [2.39, 10.8, 10.84]]}}, "density": {"method": "The volume that VASP's r²SCAN+rVV10 gave after the learned potential's quench.", "known_error": "It was 4% from the measured density (root mean square) in 45 oxide glasses and dense films.", "g_per_cm3": 2.14}, "thermal_conductivity": {"method": "Calculated by the harmonic theory of Allen and Feldman, in r²SCAN+rVV10 without spin, by our plane-wave PAW DFT code. That relaxed the cell's atoms again at its volume, to 0.003 eV/Å, and found its force constants by perturbation theory, at 500 eV and Γ. They were interpolated to 4×4×4 wavevectors, with the long-ranged forces of the Born charges. A mode's diffusivity sums its couplings to the others by the heat flux, and we gave that sum's delta function a Gaussian's standard deviation of 1.6 meV, which is four spacings of the lower half of the modes. The modes have Bose–Einstein statistics, and the structure is frozen at every temperature. Anharmonicity, the long free paths of sound waves, any electrons' heat and a film's interfaces are left out.", "known_error": "It usually reads low, and it failed its check on films. For about 55 bulk oxide glasses at room temperature, it gave a median 0.8 of the measured value, and 0.65 to 1.1 for eight in ten. About a quarter of those were measured as diffusivities, which we multiplied by our own heat capacities. For 19 oxide and nitride films the median was 0.8 too, but that range was 0.5 to 1.6, and it predicted the changes between one laboratory's films no better than assuming none. In–Zn and In–Ga–Zn oxides read 0.45 to 0.75, and no oxide of Hf or Zr could be checked. Other temperatures are nearly unchecked, and the cold values can be much lower still, as Si₃N₄'s was at 100 K.", "at_300_k_w_per_m_k": 0.84, "along_x_y_and_z_at_300_k_w_per_m_k": [0.808, 0.908, 0.806], "by_temperature_w_per_m_k": {"100 K": 0.42, "150 K": 0.58, "200 K": 0.694, "250 K": 0.778, "300 K": 0.84, "400 K": 0.927, "500 K": 0.982, "600 K": 1.02}}, "dielectric_response": {"method": "Perturbation theory in r²SCAN+rVV10 by our DFT code, on a shifted 2×2×2 mesh, with the ions' part from the harmonic modes at Γ. One soft mode can dominate that part in a cell.", "known_error": "These weren't themselves checked against measurements. In 356 oxide cells both constants were a median 2% above those of a method in VASP, whose static constant erred by about 25% against measured oxides. That one was 1.6 to 1.8 times too high for five of nine films with much La or Zr, and only 0.4 to 0.6 of the four highest measured constants, those of Nb₂O₅, SrTa₂O₆, LaLuO₃ and a bismuth borate.", "electronic_dielectric_constant": 2.15, "static_dielectric_constant": 3.95, "mean_born_charges_e": {"Al": 2.65, "B": 2.25, "O": -1.6, "Si": 3.22}}, "run_times": ["r²SCAN+rVV10 relaxation, perturbation theory with a field and Allen–Feldman sums in our DFT code (98 atoms): 370 s on 16 vCPUs (AMD EPYC)."]}